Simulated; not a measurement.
{"formula": "Ho2Pd2In", "space_group": "P4/mbm", "property": "surface energy and work function", "of": {"face": "(1 0 0)", "termination": "half a plane of In, with Pd at 0.98 Å beneath it as cut"}, "method": {"name": "r²SCAN on a slab", "program": "our DFT code", "known_error": "In our r²SCAN tests, work functions were 0.2 eV too low on average and up to 0.7 (37 faces of 16 crystals), and five elements' mean surface energies within 21% of measurement; compounds' are untested."}, "notes": ["The surface stress is rough: in our test on one face of a metal, it went from 0.8 to 1.9 N/m with the mesh and the thickness.", "The cut leaves half of one plane on each side, and a face that ends in a whole plane can have very different values.", "The cut breaks 14.3 Ho–In (3.37 Å), 14.3 Ho–Pd (2.97 Å), 7.2 Pd–In (3.02 Å) and 3.6 Pd–Pd (2.78 Å) bonds per nm², for the two new faces together.", "The slab is bare and stoichiometric. A learned potential (PET-OMat) chose its cut and starting positions, from which r²SCAN relaxed it. A reconstruction may have been missed, and no other thickness was tried.", "The remaining notes are on the crystal's structure and ground state.", "Ho is calculated as trivalent, with its 4f electrons held in the core, so their moment and levels are left out. Its PAW file is pslibrary's, regenerated with an added f projector that was set by agreement with VASP."], "caution": "The crystal's structure or ground state is in some doubt; see the notes after the results.", "structure": {"cell": {"a": 7.675, "c": 3.642}, "sites": [["Ho", "4g", 0.1736, 0.6736, 0], ["Pd", "4h", 0.372, 0.872, 0.5], ["In", "2b", 0, 0, 0.5]], "relaxed_in": "r²SCAN", "starting_structure": "a calculated one from the Materials Project", "slab": {"atoms": 40, "thickness_A": 15.4, "surface_cell": {"a": 3.64, "b": 15.35, "gamma": 90.0}}}, "values": {"surface_energy_J_per_m2": 1.35, "work_function_eV": 3.94, "tensile_surface_stress_averaged_over_directions_N_per_m": 0.7, "outer_atoms_move_out_from_slab_middle_A": {"In": -0.26}}, "ground_state": {"method": "r²SCAN", "program": "our DFT code", "energy_above_hull_meV_per_atom": 0, "magnetic_order_without_4f_moments": "none"}, "notes_on_the_results": {"notes": ["Another cut of this face gives 1.35 J/m², as the mean of its two sides.", "The remaining notes are on the crystal's structure and ground state.", "Learned potentials relaxed some other structures of this formula and put them higher, and DFT didn't calculate them, so one may still be lower."]}, "run_times": {"this_property": ["The learned potential PET-OMat, first guess at the structure, which DFT may not use (10 atoms): 7 s on 4 vCPUs (Intel Xeon).", "The learned potential PET-OMat, screening and relaxations of candidate slabs, 3 runs (at most 112 atoms): from 27 s (1 face) to 4.1 min (10 faces) on 16 vCPUs (AMD EPYC), summing to 5.2 min.", "Our DFT code, r²SCAN relaxation in a fixed cell, 5 runs (cell with vacuum): from 59 s (20 atoms, 50 k-points, 4 steps) to 6.1 min (60 atoms, 20 k-points, 5 steps) on 16 vCPUs, summing to 12 min.", "Our DFT code, r²SCAN relaxation in a fixed cell (40 atoms, 30 k-points, cell with vacuum, 4 steps): 6 s on one H100 GPU.", "Our DFT code, r²SCAN single point, 2 runs: 75 s (10 atoms, 1,200 k-points) and 4.1 min (40 atoms, 48 k-points, cell with vacuum) on 4 vCPUs (AMD EPYC).", "Our DFT code, r²SCAN single point, 7 runs: from 27 s (10 atoms, 1,080 k-points) to 7.4 min (60 atoms, 45 k-points, cell with vacuum) on 16 vCPUs (Intel Xeon), summing to 15 min.", "Our DFT code, r²SCAN single point, 2 runs: 4 s (20 atoms, 540 k-points) and 6 s (40 atoms, 60 k-points, cell with vacuum) on one H100 GPU.", "Together these used 8.9 vCPU-hours and 15 s of an H100.", "These runs were for 6 cuts of its faces together."]}}